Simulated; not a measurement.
{"formula": "Gd2GeB2O8", "space_group": "Pbcn", "property": "lattice thermal conductivity", "of": {"temperature_K": 300}, "method": {"name": "the phonons' Boltzmann equation with three-phonon, four-phonon and isotope scattering but none by spins, and wave-like tunnelling between branches, on forces from r²SCAN", "program": "The DFT code, phono3py 4.13 and FourPhonon 1.3, with our own scripts for the force constants", "known_error": "In our test of r²SCAN near 300 K on 44 crystals that are bonded in three dimensions, it lay typically 13% above single crystals' measured values and 50% above polycrystals', and one in ten was off by a factor of 2. None of those was a metal or a magnet, or held hydrogen."}, "notes": ["The conductivity is a mean over directions, for the perfect lattice as it is at 0 K, whether or not that survives to this temperature.", "The force constants were fitted to the forces in 36 randomly displaced supercells, with Born charges found by perturbation theory with PBEsol, on the crystal as relaxed in that.", "The forces are those of the antiferromagnetic state that was calculated, at 0 K. Heat that the spins carry is left out, and so is their scattering of phonons. That scattering would lower the lattice's part, above all where the spins are disordered. In our test at 300 K, MnF₂, MnO and MnTe, and NiO and Fe₂O₃ with a U, came out at 0.7 to 1.4 times their measured conductivities, but Cr₂O₃ at 3.4 times.", "The strongest bonds set the cubic forces' share, which says little of a loosely held atom.", "The carriers' medians are weighted by the heat that each mode carries, and that of the free path needn't be the product of the other two. These medians follow whichever modes still carry the heat, so more scattering can raise them.", "Branches are counted from the lowest at each wavevector.", "The phonons' mesh has 81 wavevectors, and a listed mode's share of the heat is that of all its equivalent wavevectors together. The modes nearest Γ also stand for the longer waves that the mesh misses, so their shares, and those of the lowest frequencies, depend on the mesh.", "Tunnelling between branches is in the conductivity, and is left out of the shares of the heat and of the medians.", "The heat capacity and the diffusivity too are the vibrations' alone.", "Wavevectors q are in the reciprocal axes of the conventional cell.", "The remaining notes are on the crystal's structure and ground state.", "The gap in r²SCAN is typically 20 to 30% too narrow, by our tests.", "r²SCAN can choose the wrong magnetic order, or give one to a crystal that really has none."], "caution": "The crystal's structure or ground state is in some doubt; see the notes after the results.", "structure": {"cell": {"a": 13.518, "b": 4.421, "c": 9.337}, "sites": [["Gd", "8d", 0.1401, 0.0414, 0.0257], ["Ge", "4c", 0, 0.5748, 0.25], ["B", "8d", 0.2003, 0.4692, 0.2965], ["O", "8d", 0.0045, 0.2033, 0.9019], ["O", "8d", 0.1067, 0.343, 0.2327], ["O", "8d", 0.1922, 0.4622, 0.45], ["O", "8d", 0.2159, 0.2178, 0.7413]], "relaxed_in": "r²SCAN", "starting_structure": "a measured one from the Crystallography Open Database"}, "values": {"conductivity_W_per_m_K": 5.9, "conductivity_by_axis_W_per_m_K": {"a": 7.0, "b": 6.4, "c": 4.3}, "isotopically_pure_conductivity_W_per_m_K": 6.0, "conductivity_in_100_nm_grains_W_per_m_K": 3.7, "conductivity_by_axis_within_one_100_nm_grain_W_per_m_K": {"a": 3.8, "b": 4.6, "c": 2.7}, "frequency_below_which_heat_is_carried_in_100_nm_grains_cm-1": {"50%": 75, "90%": 346}, "percent_of_heat_by_the_lowest_three_branches_in_100_nm_grains": 39, "lattice_thermal_diffusivity_mm2_per_s": 2.4, "isochoric_heat_capacity_MJ_per_m3_K": 2.49, "heat_carriers": {"median_free_path_nm": 56, "median_speed_km_per_s": 2.7, "median_lifetime_ps": 19, "percent_of_heat_capacity_that_carries_half_the_heat": 0.64}, "frequency_below_which_heat_is_carried_cm-1": {"50%": 58, "90%": 253}, "percent_of_heat_by_frequency_cm-1": {"0 to 50": 39, "50 to 100": 36, "100 to 150": 9, "150 to 200": 3, "200 to 250": 2, "250 to 300": 3, "300 to 350": 1, "350 to 400": 1, "400 to 450": 1, "over 450": 4}, "percent_of_heat_by_branch": {"1": 23, "2": 23, "3": 8, "4": 4, "5": 11, "6": 1, "7 to 156": 31}, "modes_that_carry_the_most_heat": [{"branch": 5, "at": "q = (1/3, 0, 0)", "equivalent_wavevectors": 2, "frequency_cm-1": 59, "speed_km_per_s": 5.3, "lifetime_ps": 41, "percent_of_heat": 6.2}, {"branch": 2, "at": "q = (1/3, 0, 0)", "equivalent_wavevectors": 2, "frequency_cm-1": 30, "speed_km_per_s": 3.6, "lifetime_ps": 87, "percent_of_heat": 6.1}, {"branch": 1, "at": "q = (1/3, 0, 0)", "equivalent_wavevectors": 2, "frequency_cm-1": 27, "speed_km_per_s": 3.1, "lifetime_ps": 76, "percent_of_heat": 3.9}, {"branch": 3, "at": "q = (0, 1/9, 0)", "equivalent_wavevectors": 2, "frequency_cm-1": 51, "speed_km_per_s": 5.5, "lifetime_ps": 25, "percent_of_heat": 3.8}, {"branch": 1, "at": "q = (0, 0, 1/3)", "equivalent_wavevectors": 2, "frequency_cm-1": 37, "speed_km_per_s": 3.0, "lifetime_ps": 44, "percent_of_heat": 3.4}, {"branch": 2, "at": "q = (1/3, 1/9, 0)", "equivalent_wavevectors": 4, "frequency_cm-1": 40, "speed_km_per_s": 3.0, "lifetime_ps": 37, "percent_of_heat": 3.1}, {"branch": 2, "at": "q = (0, 1/9, 0)", "equivalent_wavevectors": 2, "frequency_cm-1": 30, "speed_km_per_s": 3.1, "lifetime_ps": 61, "percent_of_heat": 3.0}, {"branch": 5, "at": "q = (1/3, 1/9, 0)", "equivalent_wavevectors": 4, "frequency_cm-1": 75, "speed_km_per_s": 4.3, "lifetime_ps": 17, "percent_of_heat": 2.9}], "heat_capacity_weighted_anharmonic_linewidth_percent_of_frequency": 1.1, "cubic_forces_at_classical_thermal_displacements_percent_of_harmonic": 12, "four_phonon_percent_of_heat_carrying_phonons_scattering": 4, "tunnelling_percent_of_conductivity": 7}, "ground_state": {"method": "r²SCAN", "program": "dft", "energy_above_hull_meV_per_atom": 0, "magnetic_order": "antiferromagnetic", "kind_of_order_is_decided_in_this_method": false}, "notes_on_the_results": {"notes": ["The conductivity would be 4% higher without four-phonon scattering, and 1% lower in the relaxation-time approximation.", "Our own correction for the longest sound waves, which phono3py's mesh samples poorly, gives 19% of the conductivity.", "The grains' walls are taken to scatter every phonon. The conductivity in grains includes 0.40 W/(m K) of tunnelling, which was calculated again with the walls' scattering added to the modes' widths. The values by axis within one grain include tunnelling.", "Tunnelling isn't calculated again for the mean values without four-phonon scattering and with one isotope of each element, but is held at 0.40 W/(m K).", "By the fitted force constants, the lowest optical mode at Γ is 67 cm⁻¹, moving the atoms mostly along c, with 69% of its kinetic energy on Gd, 15% on Ge and 15% on O; and the lowest mode of the waves that double the cell, at q = (1/2, 0, 0), is 39 cm⁻¹, moving the atoms mostly along c, with 63% of its kinetic energy on Gd, 21% on O and 12% on Ge. Under 40 cm⁻¹ the fit can be off by tens of cm⁻¹, and can hide a weak instability. A mode can be low because its atoms are heavy, so these shares needn't show which atom is held most loosely.", "A separate calculation of its harmonic spectrum, by frozen waves, found no imaginary mode at its own wavevectors.", "The remaining notes are on the crystal's structure and ground state.", "The magnetic order is undecided, since the lowest states are too close to rank with confidence.", "The gap depends on the order: in r²SCAN and on the same k-points, another state, with a net moment of 3.5 μB per formula unit, has a gap that is 0.06 eV narrower."]}, "run_times": {"this_property": ["Drawing of randomly displaced supercells: 4 s on 4 vCPUs (AMD EPYC).", "r²SCAN single point, 40 runs (spin-polarised): from 34 s (156 atoms, 2 k-points) to 3.9 min (260 atoms, 4 k-points) on 16 vCPUs (AMD EPYC), summing to 55 min.", "PBEsol single point (52 atoms, 16 k-points, spin-polarised): 48 s on 4 vCPUs (AMD EPYC).", "PBEsol single point (52 atoms, 72 k-points, spin-polarised): 50 s on 16 vCPUs (AMD EPYC).", "PBEsol relaxation (52 atoms, 16 k-points, spin-polarised, 7 steps): 40 s on 16 vCPUs (AMD EPYC).", "PBEsol single point with band energies, 3 runs (52 atoms, 72 k-points, spin-polarised): from 51 s (bands at 8 k-points) to 1.7 min (bands at 60 k-points) on 16 vCPUs (AMD EPYC), summing to 4.0 min.", "PBEsol DFPT permittivity and Born charges with their ground state (52 atoms, 16 k-points, further k-points of its own for the field's response, spin-polarised): 99 s on 16 vCPUs (AMD EPYC).", "phono3py and FourPhonon, phonon Boltzmann transport with three-phonon scattering and randomly sampled four-phonon processes, after a fit of force constants to given forces (52 atoms, 81 three-phonon q-points): 14 min on 16 vCPUs (AMD EPYC).", "Together these used 20 vCPU-hours."]}}